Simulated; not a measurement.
{"conductor": "WC (WC type)", "space_group": "P-6m2 (187)", "shape": "a free-standing (0001) film with both faces ending in W", "atoms_in_the_bare_cut's_repeat": "W3C2", "cover_on_the_upper_face": "Cl", "nominal_thickness_nm_at_r²SCAN's_lattice": 0.71, "series": ["The (0001) films of WC (WC type) with both faces ending in W, with Cl on the upper face", "Covers on the 0.71 nm (0001) film of WC (WC type) with both faces ending in W"], "about": "The ballistic conductance counts the channels that are open along the current, with the atoms at rest. It's the most that this perfect periodic structure could pass, with ideal contacts, and isn't a resistivity: a real line conducts far less once it's longer than a mean free path, and roughness can scatter its surface's states most.", "method": "Plane-wave PAW DFT in VASP, in r²SCAN, PBEsol, RPBE and PBEsol+SOC, at 450 eV, with the datasets C, Cl and W_sv, about 13 Å of vacuum and no dipole correction. The structure is r²SCAN's, and in PBEsol and RPBE it's scaled evenly to that method's own bulk volume, without being relaxed again. PBEsol+SOC adds spin–orbit coupling to PBEsol's converged potential, without further self-consistency. The self-consistent run, which gives the work function, has a Gaussian smearing of 0.06 eV, and k-points that span 60 Å or more. In its fixed potential we took the bands and their slopes at 774 k-points in r²SCAN, on a mesh that is 2 times as fine near the Fermi level. Our own script then continued each level linearly across its cell of that mesh, found the chemical potential at 300 K, and averaged the number of open channels over the electrons' energies. The bulk's values are calculated likewise, along the same direction. The nominal thickness is that of a layer that holds the conductor's atoms at the bulk's mean volume for an atom. The adsorption energy is over the bare film and half of a molecule of Cl2, at 0 K and with no zero-point energy, so a negative one binds. 1 fΩ m² is 10⁻¹⁵ Ω m², and one quantum is 77.5 µS.", "structure_found_by": "It's a flat cut through the crystal. It keeps r²SCAN's bulk lattice along its plane, in the shortest repeat. PBEsol relaxed all its atoms, both as cut and from a shaken start with no symmetry. The shaken one ended no lower, to within 4 meV, so r²SCAN then relaxed the other. Longer repeats and other packings weren't searched, so it needn't be the lowest form, and a real film might reconstruct or break up. One Cl atom in each 2 of those repeats was then set on the upper face at 6 places in turn, and the whole film was shaken and relaxed in PBEsol. Those ended up to 0.12 eV apart, and r²SCAN relaxed the lowest, in any symmetry that it nearly had and that cost it no energy. It did the same for the next that was over 0.02 eV higher, and this is the lower of the two. Other coverages, other orders and starts beneath the face weren't tried. The cover has one atom in every 2 repeats of the bare film, or 6.8 per nm². It's perfectly ordered, so it changes the bands but scatters nothing. Its atoms lie 2.9 Å apart, in rows that are 5.1 Å apart and run at 60° to [11-20] and 30° to [1-100]. r²SCAN's relaxation has 0.1 eV of smearing, and k-points that span 40 Å or more. With those it also tried a start with parallel moments and one with mixed signs. No moment of 0.1 μB stayed that lowers the cell by 3 meV, so the final runs start with no spin.", "tests": "Our sums gave free electrons' exact conductance within 1% in one, two and three dimensions, but they can miscount at a node or a small gap, usually upwards, unless the mesh there is very fine. Several metals' bulk conductances are within about 1% of those that a second code, our DFT code, gave by another method, and CoSi's and CuAl2's within 3%. A finer mesh moved most tested bulks' by at most about 1%. In seven films, of Cu, Ru, Mo, NiAl, MoP, CoSi and NbAs, a cutoff of 600 eV, 5 Å more vacuum, denser k-points or a finer mesh for the bands moved r²SCAN's conductance by at most 1.1%, its excess energy by 0.4% and its work function by 0.03 eV (0.7%). ", "lab_check": "The conductance hasn't been checked against measurements. The work functions missed our check, on 24 clean faces of ten elements, in films of 1.5 nm or more, against Derry, Kern and Worth's recommended values (as arXiv:1902.07811 quotes them). On average r²SCAN's were 0.28 eV (5.9%) off, PBEsol's 0.20 eV (4.2%) and RPBE's 0.41 eV (8.7%), mostly too low, where our mark was 5%. Their changes between faces were 38 to 43% off, against a mark of 35%, though about 89% had the right sign.", "results": {"r²SCAN": {"ballistic_conductance_along": {"[11-20]": {"in_quanta_of_2e2_over_h_per_nm_of_width": 4.73, "per_area_of_the_cross_section_per_fOhm_m2": 0.516, "the_bulk's_per_fOhm_m2": 0.264, "over_the_bulk's": 1.95, "over_the_bare_film's": 0.997, "quanta_with_the_chemical_potential_shifted_by_eV": {"-0.2": 4.18, "-0.1": 4.32, "+0.1": 4.51, "+0.2": 4.18}, "conductivity_over_the_bulk's_if_all_states_had_one_lifetime": 1.22}, "[1-100]": {"in_quanta_of_2e2_over_h_per_nm_of_width": 5.07, "per_area_of_the_cross_section_per_fOhm_m2": 0.553, "the_bulk's_per_fOhm_m2": 0.264, "over_the_bulk's": 2.09, "over_the_bare_film's": 1.08, "quanta_with_the_chemical_potential_shifted_by_eV": {"-0.2": 4.17, "-0.1": 4.42, "+0.1": 4.81, "+0.2": 4.55}, "conductivity_over_the_bulk's_if_all_states_had_one_lifetime": 1.32}}, "density_of_states_at_the_chemical_potential_per_eV_and_atom_of_the_conductor": 0.484, "the_bulk's_density_of_states": 0.135, "mean_of_the_two_faces'_work_functions_eV": 4.24, "adsorption_energy_eV_per_atom": -2.57}, "PBEsol": {"lengths_scaled_by": 0.9952, "ballistic_conductance_along": {"[11-20]": {"in_quanta_of_2e2_over_h_per_nm_of_width": 5.42, "per_area_of_the_cross_section_per_fOhm_m2": 0.594, "the_bulk's_per_fOhm_m2": 0.303, "over_the_bulk's": 1.96, "over_the_bare_film's": 0.941, "quanta_with_the_chemical_potential_shifted_by_eV": {"-0.2": 4.61, "-0.1": 4.97, "+0.1": 5.13, "+0.2": 5.09}, "conductivity_over_the_bulk's_if_all_states_had_one_lifetime": 1.33}, "[1-100]": {"in_quanta_of_2e2_over_h_per_nm_of_width": 5.66, "per_area_of_the_cross_section_per_fOhm_m2": 0.62, "the_bulk's_per_fOhm_m2": 0.303, "over_the_bulk's": 2.05, "over_the_bare_film's": 0.991, "quanta_with_the_chemical_potential_shifted_by_eV": {"-0.2": 4.58, "-0.1": 5.07, "+0.1": 5.43, "+0.2": 5.45}, "conductivity_over_the_bulk's_if_all_states_had_one_lifetime": 1.38}}, "density_of_states_at_the_chemical_potential_per_eV_and_atom_of_the_conductor": 0.511, "the_bulk's_density_of_states": 0.15, "mean_of_the_two_faces'_work_functions_eV": 4.23, "adsorption_energy_eV_per_atom": -2.63}, "RPBE": {"lengths_scaled_by": 1.0065, "ballistic_conductance_along": {"[11-20]": {"in_quanta_of_2e2_over_h_per_nm_of_width": 5.09, "per_area_of_the_cross_section_per_fOhm_m2": 0.551, "the_bulk's_per_fOhm_m2": 0.275, "over_the_bulk's": 2.0, "over_the_bare_film's": 0.974, "quanta_with_the_chemical_potential_shifted_by_eV": {"-0.2": 4.37, "-0.1": 4.57, "+0.1": 4.84, "+0.2": 4.64}, "conductivity_over_the_bulk's_if_all_states_had_one_lifetime": 1.31}, "[1-100]": {"in_quanta_of_2e2_over_h_per_nm_of_width": 5.37, "per_area_of_the_cross_section_per_fOhm_m2": 0.583, "the_bulk's_per_fOhm_m2": 0.275, "over_the_bulk's": 2.12, "over_the_bare_film's": 1.04, "quanta_with_the_chemical_potential_shifted_by_eV": {"-0.2": 4.32, "-0.1": 4.65, "+0.1": 5.14, "+0.2": 5.03}, "conductivity_over_the_bulk's_if_all_states_had_one_lifetime": 1.37}}, "density_of_states_at_the_chemical_potential_per_eV_and_atom_of_the_conductor": 0.541, "the_bulk's_density_of_states": 0.151, "mean_of_the_two_faces'_work_functions_eV": 4.09, "adsorption_energy_eV_per_atom": -2.03}, "PBEsol+SOC": {"lengths_scaled_by": 0.9952, "ballistic_conductance_along": {"[11-20]": {"in_quanta_of_2e2_over_h_per_nm_of_width": 5.13, "per_area_of_the_cross_section_per_fOhm_m2": 0.562, "the_bulk's_per_fOhm_m2": 0.298, "over_the_bulk's": 1.88, "over_the_bare_film's": 0.84, "quanta_with_the_chemical_potential_shifted_by_eV": {"-0.2": 4.82, "-0.1": 5.09, "+0.1": 5.09, "+0.2": 5.44}, "conductivity_over_the_bulk's_if_all_states_had_one_lifetime": 1.41}, "[1-100]": {"in_quanta_of_2e2_over_h_per_nm_of_width": 5.1, "per_area_of_the_cross_section_per_fOhm_m2": 0.559, "the_bulk's_per_fOhm_m2": 0.298, "over_the_bulk's": 1.88, "over_the_bare_film's": 0.83, "quanta_with_the_chemical_potential_shifted_by_eV": {"-0.2": 4.8, "-0.1": 5.04, "+0.1": 5.2, "+0.2": 5.39}, "conductivity_over_the_bulk's_if_all_states_had_one_lifetime": 1.39}}, "density_of_states_at_the_chemical_potential_per_eV_and_atom_of_the_conductor": 0.44, "the_bulk's_density_of_states": 0.156}}, "agreement_on_the_conductance_per_area": {"[11-20]": {"range_across_methods_as_percent_of_their_mean": 14, "it_is": "above the bulk's in every method"}, "[1-100]": {"range_across_methods_as_percent_of_their_mean": 12, "it_is": "above the bulk's in every method"}}, "inside_the_film": {"about": "In r²SCAN. The shares of the conductance along [11-20] weigh each state by its projections on the atoms' spheres, which favour d orbitals.", "layers": 5, "spacings_of_the_top_layers_in_the_bulk_and_here_A": [[1.42, 1.348], [1.42, 1.451], [1.42, 1.428]], "the_cover": {"atoms_per_nm2": 6.8, "height_over_the_conductor's_highest_atom_A": 1.79, "bonds_within_1.25_times_its_shortest_A": {"W": [2.48, 2.48, 2.49]}, "percent_of_the_conductance": 1.8}, "percent_of_the_conductance_by_layer_from_the_top": [["W2", 34.7], ["C2", 1.8], ["W2", 20.1], ["C2", 3.7], ["W2", 37.8]]}, "structure_in_r²SCAN": {"repeat_A": [[4.3746, 2.5256, 0.0], [-1.4582, 2.5256, 0.0]], "currents'_directions": {"[11-20]": [1.0, 0.0, 0.0], "[1-100]": [0.0, -1.0, 0.0]}, "atoms_A": [["W", 0.005, 0.079, 7.573], ["C", 1.462, 0.92, 8.938], ["W", 0.007, 0.08, 10.36], ["C", 1.457, 0.917, 11.824], ["W", -0.033, 0.057, 13.153], ["W", 1.464, 2.605, 7.577], ["C", 2.922, 3.447, 8.93], ["W", 1.463, 2.605, 10.365], ["C", 2.925, 3.448, 11.803], ["W", 1.512, 2.633, 13.171], ["Cl", 1.453, 0.915, 14.96]]}, "notes_on_the_results": {"doubts": ["Cl atoms this close in their rows probably repel one another, so they bind more weakly than in a sparser cover, and their overlap may be much of the change in conductance."]}, "run_times": ["r²SCAN relaxation of a bulk crystal, in VASP, 4 runs (1 to 2 atoms): 13 to 41 s each on 16 vCPUs (AMD EPYC, Intel Xeon).", "r²SCAN bands of a bulk crystal, in VASP (2 atoms): 1,062 s on 16 vCPUs (AMD EPYC).", "PBEsol relaxation of a bulk crystal, in VASP, 4 runs (1 to 2 atoms): 5 to 50 s each on 16 vCPUs (AMD EPYC, Intel Xeon).", "PBEsol bands of a bulk crystal, in VASP (2 atoms): 257 s on 16 vCPUs (AMD EPYC).", "RPBE relaxation of a bulk crystal, in VASP, 4 runs (1 to 2 atoms): 10 to 38 s each on 16 vCPUs (AMD EPYC, Intel Xeon).", "RPBE bands of a bulk crystal, in VASP (2 atoms): 310 s on 16 vCPUs (AMD EPYC).", "PBEsol bands with spin–orbit coupling of a bulk crystal, in VASP (2 atoms): 1,563 s on 16 vCPUs (AMD EPYC).", "PBEsol relaxation of a film, in VASP, 10 runs (5 to 11 atoms): 48 to 1,262 s each on 16 vCPUs (AMD EPYC, Intel Xeon).", "r²SCAN relaxation of a film, in VASP, 3 runs (5 to 11 atoms): 105 to 563 s each on 16 vCPUs (AMD EPYC, Intel Xeon).", "r²SCAN single point of a film, in VASP, 7 runs (5 to 11 atoms): 122 to 551 s each on 16 vCPUs (AMD EPYC, Intel Xeon).", "r²SCAN bands of a film, in VASP, 2 runs (5 to 11 atoms): 416 to 3,287 s each on 16 vCPUs (AMD EPYC).", "r²SCAN single point of a bulk crystal, in VASP, 2 runs (1 to 2 atoms): 15 to 33 s each on 16 vCPUs (AMD EPYC, Intel Xeon).", "PBEsol bands of a film, in VASP, 2 runs (5 to 11 atoms): 163 to 769 s each on 16 vCPUs (AMD EPYC, Intel Xeon).", "PBEsol single point of a bulk crystal, in VASP, 2 runs (1 to 2 atoms): 16 to 19 s each on 16 vCPUs (AMD EPYC, Intel Xeon).", "RPBE bands of a film, in VASP, 2 runs (5 to 11 atoms): 198 to 856 s each on 16 vCPUs (AMD EPYC, Intel Xeon).", "RPBE single point of a bulk crystal, in VASP, 2 runs (1 to 2 atoms): 11 to 18 s each on 16 vCPUs (AMD EPYC, Intel Xeon).", "PBEsol bands with spin–orbit coupling of a film, in VASP, 2 runs (5 to 11 atoms): 951 to 2,098 s each on 16 vCPUs (Intel Xeon).", "r²SCAN relaxation of a molecule, in VASP, 2 runs (2 atoms): 20 to 36 s each on 16 vCPUs (Intel Xeon).", "r²SCAN single point of a molecule, in VASP (2 atoms): 18 s on 16 vCPUs (AMD EPYC).", "PBEsol single point of a film, in VASP (5 atoms): 49 s on 16 vCPUs (Intel Xeon).", "PBEsol relaxation of a molecule, in VASP, 2 runs (2 atoms): 10 to 11 s each on 16 vCPUs (Intel Xeon).", "PBEsol single point of a molecule, in VASP (2 atoms): 6 s on 16 vCPUs (Intel Xeon).", "RPBE single point of a film, in VASP (5 atoms): 80 s on 16 vCPUs (AMD EPYC).", "RPBE relaxation of a molecule, in VASP, 2 runs (2 atoms): 8 to 14 s each on 16 vCPUs (AMD EPYC).", "RPBE single point of a molecule, in VASP (2 atoms): 9 s on 16 vCPUs (AMD EPYC)."]}